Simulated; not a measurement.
{"series": "Fluorite oxides with 2 Ti on cation sites, in a cell of 32 formula units, as a (111) film at 0% strain", "what_changes": "the host", "about": "These values are gathered from the members' own records, and the series may have further members that aren't given here. A pair of members is compared in the methods that have both. The methods disagree on it if two put it in opposite orders, each by more than any stated margin, and it's otherwise too close to tell if one is within that margin. Signs are counted likewise. A percentage is null where the mean size is within the margin. Agreement between methods doesn't show that they're right.", "quantities": [{"quantity": "the monoclinic (P2₁/c) phase's energy over that of the polar phase in the film's named orientation, in meV per formula unit", "methods_and_checks": ["DFT, from structures that the learned potential PET-MAD proposed. Each semilocal functional has its own relaxations, and any other method is a single point on those of r²SCAN+rVV10. A film is a bulk cell, strained from its own composition's stress-free polar phase. This phase takes its lowest orientation on that plane in r²SCAN+rVV10, while the polar one that it's set against isn't turned. The other methods mostly keep that orientation, which needn't be their lowest. The nearest checks against measurements follow, for r²SCAN+rVV10. The tetragonal phase's energy over the monoclinic's at 0 K, against the heats of that change in hot HfO2 and ZrO2: 28% too high on 2 values (mark 30%); the change is 98% off. This missed our marks. Whether the dopants with which one lab found a high remanent polarisation (Y, La, Sr, Ba, Nd, Sm and Er) favour polar over monoclinic HfO2, at 6.25%, more than those with a low one (Al, Ga, In, Mg, Co and Ni): 42 of 42 pairs go the right way. This met our marks. The order within either group wasn't tested. Which way HfO2's phases move with more Y, Sr, Ba, Mg or Ce, against experiment: 5 of 6 go the right way. This met our marks. The wrong one is Mg's."], "members": [{"member": "Hf0.5Zr0.5O2", "note": "A cell that was begun as the Pbcn phase ended nearest to the monoclinic one, 4.4 meV per formula unit lower in r²SCAN+rVV10, and isn't counted. Its own record lists a doubt. The cell that is listed as the monoclinic phase is strongly distorted, and lies 27% of the way to the polar phase.", "r²SCAN": 9.9, "PBEsol": 21.7, "LDA": 45.0, "HSE06": -5.9}, {"member": "HfO2", "note": "A cell that was begun as the Pbcn phase ended nearest to the monoclinic one, 3.8 meV per formula unit lower in r²SCAN+rVV10, and isn't counted. Its own record lists a doubt. The cell that is listed as the monoclinic phase is strongly distorted, and lies 25% of the way to the polar phase.", "r²SCAN": 7.1, "PBEsol": 20.4, "LDA": 44.3, "HSE06": -9.7}, {"member": "ZrO2", "note": "Its own record lists a doubt. The cell that is listed as the monoclinic phase is strongly distorted, and lies 36% of the way to the tetragonal phase.", "r²SCAN": 10.8, "PBEsol": 21.3, "LDA": 43.8, "HSE06": -2.6}]}, {"quantity": "the tetragonal (P4₂/nmc) phase's energy over that of the polar phase in the film's named orientation, in meV per formula unit", "methods_and_checks": ["DFT, from structures that the learned potential PET-MAD proposed. Each semilocal functional has its own relaxations, and any other method is a single point on those of r²SCAN+rVV10. A film is a bulk cell, strained from its own composition's stress-free polar phase. This phase takes its lowest orientation on that plane in r²SCAN+rVV10, while the polar one that it's set against isn't turned. The other methods mostly keep that orientation, which needn't be their lowest. The nearest checks against measurements follow, for r²SCAN+rVV10. The tetragonal phase's energy over the monoclinic's at 0 K, against the heats of that change in hot HfO2 and ZrO2: 28% too high on 2 values (mark 30%); the change is 98% off. This missed our marks. Whether the dopants with which one lab found a high remanent polarisation (Y, La, Sr, Ba, Nd, Sm and Er) favour polar over monoclinic HfO2, at 6.25%, more than those with a low one (Al, Ga, In, Mg, Co and Ni): 42 of 42 pairs go the right way. This met our marks. The order within either group wasn't tested. Which way HfO2's phases move with more Y, Sr, Ba, Mg or Ce, against experiment: 5 of 6 go the right way. This met our marks. The wrong one is Mg's."], "members": [{"member": "Hf0.5Zr0.5O2", "r²SCAN+rVV10": 38.4, "r²SCAN": 35.6, "PBEsol": 36.3, "LDA": 33.7, "HSE06": 32.0}, {"member": "HfO2", "r²SCAN+rVV10": 58.2, "r²SCAN": 53.4, "PBEsol": 52.5, "LDA": 55.7, "HSE06": 45.1}, {"member": "ZrO2", "r²SCAN": 18.7, "PBEsol": 18.9, "LDA": 11.1, "HSE06": 17.3}]}, {"quantity": "the best-oriented polar phase's energy over that of the polar phase in the film's named orientation, in meV per formula unit", "methods_and_checks": ["DFT, from structures that the learned potential PET-MAD proposed. Each semilocal functional has its own relaxations, and any other method is a single point on those of r²SCAN+rVV10. A film is a bulk cell, strained from its own composition's stress-free polar phase. This phase takes its lowest orientation on that plane in r²SCAN+rVV10, while the polar one that it's set against isn't turned. The other methods mostly keep that orientation, which needn't be their lowest. The nearest checks against measurements follow, for r²SCAN+rVV10. The tetragonal phase's energy over the monoclinic's at 0 K, against the heats of that change in hot HfO2 and ZrO2: 28% too high on 2 values (mark 30%); the change is 98% off. This missed our marks. Whether the dopants with which one lab found a high remanent polarisation (Y, La, Sr, Ba, Nd, Sm and Er) favour polar over monoclinic HfO2, at 6.25%, more than those with a low one (Al, Ga, In, Mg, Co and Ni): 42 of 42 pairs go the right way. This met our marks. The order within either group wasn't tested. Which way HfO2's phases move with more Y, Sr, Ba, Mg or Ce, against experiment: 5 of 6 go the right way. This met our marks. The wrong one is Mg's."], "members": [{"member": "Hf0.5Zr0.5O2", "r²SCAN+rVV10": 0.0, "r²SCAN": 0.0, "PBEsol": 0.0, "LDA": 0.0, "HSE06": 0.0}, {"member": "HfO2", "r²SCAN+rVV10": 0.0, "r²SCAN": 0.0, "PBEsol": 0.0, "LDA": 0.0, "HSE06": 0.0}, {"member": "ZrO2", "r²SCAN+rVV10": 0.0, "r²SCAN": 0.0, "PBEsol": 0.0, "LDA": 0.0, "HSE06": 0.0}], "agreement": {"margin": 2.0, "all methods": {"on_each_member's_sign": {"agree": 0, "disagree": 0, "too_close_to_tell": 3}, "on_each_pair's_order": {"agree": 0, "disagree": 0, "too_close_to_tell": 3}}, "r²SCAN against r²SCAN+rVV10": {"on_each_member's_sign": {"agree": 0, "disagree": 0, "too_close_to_tell": 3}, "on_each_pair's_order": {"agree": 0, "disagree": 0, "too_close_to_tell": 3}, "mean_difference": 0.0, "mean_absolute_difference_as_percent_of_the_mean_size": null, "mean_absolute_difference_in_changes_between_members_as_percent_of_their_mean_size": null}, "PBEsol against r²SCAN+rVV10": {"on_each_member's_sign": {"agree": 0, "disagree": 0, "too_close_to_tell": 3}, "on_each_pair's_order": {"agree": 0, "disagree": 0, "too_close_to_tell": 3}, "mean_difference": 0.0, "mean_absolute_difference_as_percent_of_the_mean_size": null, "mean_absolute_difference_in_changes_between_members_as_percent_of_their_mean_size": null}, "LDA against r²SCAN+rVV10": {"on_each_member's_sign": {"agree": 0, "disagree": 0, "too_close_to_tell": 3}, "on_each_pair's_order": {"agree": 0, "disagree": 0, "too_close_to_tell": 3}, "mean_difference": 0.0, "mean_absolute_difference_as_percent_of_the_mean_size": null, "mean_absolute_difference_in_changes_between_members_as_percent_of_their_mean_size": null}, "HSE06 against r²SCAN+rVV10": {"on_each_member's_sign": {"agree": 0, "disagree": 0, "too_close_to_tell": 3}, "on_each_pair's_order": {"agree": 0, "disagree": 0, "too_close_to_tell": 3}, "mean_difference": 0.0, "mean_absolute_difference_as_percent_of_the_mean_size": null, "mean_absolute_difference_in_changes_between_members_as_percent_of_their_mean_size": null}}}, {"quantity": "the polar phase's gap, in eV", "methods_and_checks": ["DFT, from structures that the learned potential PET-MAD proposed. Each semilocal functional has its own relaxations, and any other method is a single point on those of r²SCAN+rVV10. A film is a bulk cell, strained from its own composition's stress-free polar phase. The gap counts a defect's level. The nearest checks against measurements follow. The HSE06 gap, against a film of Hf0.5Zr0.5O2: 6% too high on 1 value (mark 10%). This met our marks."], "members": [{"member": "Hf0.5Zr0.5O2", "r²SCAN+rVV10": 3.4, "r²SCAN": 3.4, "PBEsol": 3.02, "LDA": 3.04, "HSE06": 4.68}, {"member": "HfO2", "r²SCAN+rVV10": 3.38, "r²SCAN": 3.38, "PBEsol": 3.01, "LDA": 3.03, "HSE06": 4.68}, {"member": "ZrO2", "r²SCAN+rVV10": 3.42, "r²SCAN": 3.44, "PBEsol": 3.04, "LDA": 3.05, "HSE06": 4.69}], "agreement": {"margin": 0.03, "all methods": {"on_each_member's_sign": {"agree": 3, "disagree": 0}, "on_each_pair's_order": {"agree": 0, "disagree": 0, "too_close_to_tell": 3}}, "r²SCAN against r²SCAN+rVV10": {"on_each_member's_sign": {"agree": 3, "disagree": 0}, "on_each_pair's_order": {"agree": 1, "disagree": 0, "too_close_to_tell": 2}, "mean_difference": 0.00667, "mean_absolute_difference_as_percent_of_the_mean_size": 0.2, "mean_absolute_difference_in_changes_between_members_as_percent_of_their_mean_size": null}, "PBEsol against r²SCAN+rVV10": {"on_each_member's_sign": {"agree": 3, "disagree": 0}, "on_each_pair's_order": {"agree": 0, "disagree": 0, "too_close_to_tell": 3}, "mean_difference": -0.377, "mean_absolute_difference_as_percent_of_the_mean_size": 11.1, "mean_absolute_difference_in_changes_between_members_as_percent_of_their_mean_size": null}, "LDA against r²SCAN+rVV10": {"on_each_member's_sign": {"agree": 3, "disagree": 0}, "on_each_pair's_order": {"agree": 0, "disagree": 0, "too_close_to_tell": 3}, "mean_difference": -0.36, "mean_absolute_difference_as_percent_of_the_mean_size": 10.6, "mean_absolute_difference_in_changes_between_members_as_percent_of_their_mean_size": null}, "HSE06 against r²SCAN+rVV10": {"on_each_member's_sign": {"agree": 3, "disagree": 0}, "on_each_pair's_order": {"agree": 0, "disagree": 0, "too_close_to_tell": 3}, "mean_difference": 1.28, "mean_absolute_difference_as_percent_of_the_mean_size": 37.7, "mean_absolute_difference_in_changes_between_members_as_percent_of_their_mean_size": null}}}, {"quantity": "the barrier to uniform reversal by the tetragonal structure, in meV per formula unit", "methods_and_checks": ["DFT, from structures that the learned potential PET-MAD proposed. Each semilocal functional has its own relaxations, and any other method is a single point on those of r²SCAN+rVV10. A film is a bulk cell, strained from its own composition's stress-free polar phase. A barrier is its top over the starting state, so it leaves out the larger climb from any lower structure on the way. Barriers have no measured values. The nearest checks against measurements follow, for r²SCAN+rVV10. The steepest slope of a uniform reversal's energy against its polarisation, on the route where it's least, against the coercive fields along c of (111) HfO2 films with Ce, Y or Zr: 7.7 times as large on 5 values (mark 50%). This missed our marks. Films switch by nuclei and moving walls."], "members": [{"member": "Hf0.5Zr0.5O2", "r²SCAN+rVV10": 57.3, "r²SCAN": 55.8, "PBEsol": 55.8, "LDA": 54.4, "HSE06": 49.8}, {"member": "HfO2", "r²SCAN+rVV10": 79.1, "r²SCAN": 76.1, "PBEsol": 74.7, "LDA": 79.7, "HSE06": 68.4}, {"member": "ZrO2", "r²SCAN+rVV10": 37.0, "r²SCAN": 35.7, "PBEsol": 37.4, "LDA": 37.5, "HSE06": 34.4}], "agreement": {"margin": 2.0, "all methods": {"on_each_member's_sign": {"agree": 3, "disagree": 0}, "on_each_pair's_order": {"agree": 3, "disagree": 0}}, "r²SCAN against r²SCAN+rVV10": {"on_each_member's_sign": {"agree": 3, "disagree": 0}, "on_each_pair's_order": {"agree": 3, "disagree": 0}, "mean_difference": -1.93, "mean_absolute_difference_as_percent_of_the_mean_size": 3.3, "mean_absolute_difference_in_changes_between_members_as_percent_of_their_mean_size": 4.0}, "PBEsol against r²SCAN+rVV10": {"on_each_member's_sign": {"agree": 3, "disagree": 0}, "on_each_pair's_order": {"agree": 3, "disagree": 0}, "mean_difference": -1.83, "mean_absolute_difference_as_percent_of_the_mean_size": 3.6, "mean_absolute_difference_in_changes_between_members_as_percent_of_their_mean_size": 11.4}, "LDA against r²SCAN+rVV10": {"on_each_member's_sign": {"agree": 3, "disagree": 0}, "on_each_pair's_order": {"agree": 3, "disagree": 0}, "mean_difference": -0.6, "mean_absolute_difference_as_percent_of_the_mean_size": 2.3, "mean_absolute_difference_in_changes_between_members_as_percent_of_their_mean_size": 8.3}, "HSE06 against r²SCAN+rVV10": {"on_each_member's_sign": {"agree": 3, "disagree": 0}, "on_each_pair's_order": {"agree": 3, "disagree": 0}, "mean_difference": -6.93, "mean_absolute_difference_as_percent_of_the_mean_size": 12.0, "mean_absolute_difference_in_changes_between_members_as_percent_of_their_mean_size": 19.2}}}, {"quantity": "the barrier to uniform reversal across the cation planes, in meV per formula unit", "methods_and_checks": ["DFT, from structures that the learned potential PET-MAD proposed. Each semilocal functional has its own relaxations, and any other method is a single point on those of r²SCAN+rVV10. A film is a bulk cell, strained from its own composition's stress-free polar phase. A barrier is its top over the starting state, so it leaves out the larger climb from any lower structure on the way. Barriers have no measured values. The nearest checks against measurements follow, for r²SCAN+rVV10. The steepest slope of a uniform reversal's energy against its polarisation, on the route where it's least, against the coercive fields along c of (111) HfO2 films with Ce, Y or Zr: 7.7 times as large on 5 values (mark 50%). This missed our marks. Films switch by nuclei and moving walls."], "members": [{"member": "Hf0.5Zr0.5O2", "r²SCAN+rVV10": 138.1, "r²SCAN": 151.3, "PBEsol": 140.3, "LDA": 137.9, "HSE06": 167.1}, {"member": "HfO2", "r²SCAN+rVV10": 155.5, "r²SCAN": 168.7, "PBEsol": 156.1, "LDA": 153.3, "HSE06": 181.6}, {"member": "ZrO2", "r²SCAN+rVV10": 121.0, "r²SCAN": 134.9, "PBEsol": 124.6, "LDA": 122.0, "HSE06": 153.4}], "agreement": {"margin": 2.0, "all methods": {"on_each_member's_sign": {"agree": 3, "disagree": 0}, "on_each_pair's_order": {"agree": 3, "disagree": 0}}, "r²SCAN against r²SCAN+rVV10": {"on_each_member's_sign": {"agree": 3, "disagree": 0}, "on_each_pair's_order": {"agree": 3, "disagree": 0}, "mean_difference": 13.4, "mean_absolute_difference_as_percent_of_the_mean_size": 9.7, "mean_absolute_difference_in_changes_between_members_as_percent_of_their_mean_size": 2.0}, "PBEsol against r²SCAN+rVV10": {"on_each_member's_sign": {"agree": 3, "disagree": 0}, "on_each_pair's_order": {"agree": 3, "disagree": 0}, "mean_difference": 2.13, "mean_absolute_difference_as_percent_of_the_mean_size": 1.5, "mean_absolute_difference_in_changes_between_members_as_percent_of_their_mean_size": 8.7}, "LDA against r²SCAN+rVV10": {"on_each_member's_sign": {"agree": 3, "disagree": 0}, "on_each_pair's_order": {"agree": 3, "disagree": 0}, "mean_difference": -0.467, "mean_absolute_difference_as_percent_of_the_mean_size": 0.8, "mean_absolute_difference_in_changes_between_members_as_percent_of_their_mean_size": 9.3}, "HSE06 against r²SCAN+rVV10": {"on_each_member's_sign": {"agree": 3, "disagree": 0}, "on_each_pair's_order": {"agree": 3, "disagree": 0}, "mean_difference": 29.2, "mean_absolute_difference_as_percent_of_the_mean_size": 21.1, "mean_absolute_difference_in_changes_between_members_as_percent_of_their_mean_size": 18.3}}}, {"quantity": "the barrier on the lowest free path found, in meV per formula unit", "methods_and_checks": ["DFT, from structures that the learned potential PET-MAD proposed. Each semilocal functional has its own relaxations, and any other method is a single point on those of r²SCAN+rVV10. A film is a bulk cell, strained from its own composition's stress-free polar phase. A barrier is its top over the starting state, so it leaves out the larger climb from any lower structure on the way. On a free path the rows of atoms needn't reverse in step, so its barrier depends on the cell's size. The main method is r²SCAN+rVV10. The other methods have only the saddle that is highest in the main one. Barriers have no measured values. The nearest checks against measurements follow, for r²SCAN+rVV10. The steepest slope of a uniform reversal's energy against its polarisation, on the route where it's least, against the coercive fields along c of (111) HfO2 films with Ce, Y or Zr: 7.7 times as large on 5 values (mark 50%). This missed our marks. Films switch by nuclei and moving walls."], "members": [{"member": "Hf0.5Zr0.5O2", "r²SCAN+rVV10": 47.1, "r²SCAN": 43.4, "PBEsol": 46.4, "LDA": 47.7, "HSE06": 40.7}, {"member": "HfO2", "r²SCAN+rVV10": 51.1, "r²SCAN": 52.0, "PBEsol": 47.1, "LDA": 49.5}, {"member": "ZrO2", "r²SCAN+rVV10": 30.2, "r²SCAN": 27.2, "PBEsol": 31.6, "LDA": 32.3, "HSE06": 25.4}]}, {"quantity": "the polarisation that reverses by the tetragonal structure, in μC/cm²", "methods_and_checks": ["DFT, from structures that the learned potential PET-MAD proposed. Each semilocal functional has its own relaxations, and any other method is a single point on those of r²SCAN+rVV10. A film is a bulk cell, strained from its own composition's stress-free polar phase. The nearest checks against measurements follow, for r²SCAN+rVV10. The polarisation by the tetragonal route, against spontaneous ones inferred from Y-doped HfO2 films: 12% off on 3 values (mark 20%). This met our marks. That polarisation, against √3 times the remanent one of (111) HfO2 films with Ce, Y or Zr: 2.1 times as large on 5 values (mark 20%); the changes are 46% off; 2 of 2 go the right way. This missed our marks. A remanent value counts only the part of a film that is polar and switches."], "members": [{"member": "Hf0.5Zr0.5O2", "r²SCAN+rVV10": 53.5, "r²SCAN": 50.6, "PBEsol": 54.4, "LDA": 57.3}, {"member": "HfO2", "r²SCAN+rVV10": 54.1, "r²SCAN": 51.4, "PBEsol": 54.6, "LDA": 57.6}, {"member": "ZrO2", "r²SCAN+rVV10": 52.8, "r²SCAN": 49.3, "PBEsol": 53.9, "LDA": 56.9}], "agreement": {"margin": 0.3, "all methods": {"on_each_member's_sign": {"agree": 3, "disagree": 0}, "on_each_pair's_order": {"agree": 2, "disagree": 0, "too_close_to_tell": 1}}, "r²SCAN against r²SCAN+rVV10": {"on_each_member's_sign": {"agree": 3, "disagree": 0}, "on_each_pair's_order": {"agree": 3, "disagree": 0}, "mean_difference": -3.03, "mean_absolute_difference_as_percent_of_the_mean_size": 5.7, "mean_absolute_difference_in_changes_between_members_as_percent_of_their_mean_size": 61.5}, "PBEsol against r²SCAN+rVV10": {"on_each_member's_sign": {"agree": 3, "disagree": 0}, "on_each_pair's_order": {"agree": 2, "disagree": 0, "too_close_to_tell": 1}, "mean_difference": 0.833, "mean_absolute_difference_as_percent_of_the_mean_size": 1.6, "mean_absolute_difference_in_changes_between_members_as_percent_of_their_mean_size": 46.2}, "LDA against r²SCAN+rVV10": {"on_each_member's_sign": {"agree": 3, "disagree": 0}, "on_each_pair's_order": {"agree": 2, "disagree": 0, "too_close_to_tell": 1}, "mean_difference": 3.8, "mean_absolute_difference_as_percent_of_the_mean_size": 7.1, "mean_absolute_difference_in_changes_between_members_as_percent_of_their_mean_size": 46.2}}}, {"quantity": "the polarisation that reverses across the cation planes, in μC/cm²", "methods_and_checks": ["DFT, from structures that the learned potential PET-MAD proposed. Each semilocal functional has its own relaxations, and any other method is a single point on those of r²SCAN+rVV10. A film is a bulk cell, strained from its own composition's stress-free polar phase. The nearest checks against measurements follow, for r²SCAN+rVV10. The polarisation by the tetragonal route, against spontaneous ones inferred from Y-doped HfO2 films: 12% off on 3 values (mark 20%). This met our marks. That polarisation, against √3 times the remanent one of (111) HfO2 films with Ce, Y or Zr: 2.1 times as large on 5 values (mark 20%); the changes are 46% off; 2 of 2 go the right way. This missed our marks. A remanent value counts only the part of a film that is polar and switches."], "members": [{"member": "Hf0.5Zr0.5O2", "r²SCAN+rVV10": 68.4, "r²SCAN": 70.6, "PBEsol": 67.9, "LDA": 67.0}, {"member": "HfO2", "r²SCAN+rVV10": 68.9, "r²SCAN": 70.7, "PBEsol": 68.3, "LDA": 67.5}, {"member": "ZrO2", "r²SCAN+rVV10": 68.3, "r²SCAN": 71.1, "PBEsol": 67.8, "LDA": 66.6}], "agreement": {"margin": 0.3, "all methods": {"on_each_member's_sign": {"agree": 3, "disagree": 0}, "on_each_pair's_order": {"agree": 0, "disagree": 2, "too_close_to_tell": 1}}, "r²SCAN against r²SCAN+rVV10": {"on_each_member's_sign": {"agree": 3, "disagree": 0}, "on_each_pair's_order": {"agree": 0, "disagree": 1, "too_close_to_tell": 2}, "mean_difference": 2.27, "mean_absolute_difference_as_percent_of_the_mean_size": 3.3, "mean_absolute_difference_in_changes_between_members_as_percent_of_their_mean_size": 166.7}, "PBEsol against r²SCAN+rVV10": {"on_each_member's_sign": {"agree": 3, "disagree": 0}, "on_each_pair's_order": {"agree": 2, "disagree": 0, "too_close_to_tell": 1}, "mean_difference": -0.533, "mean_absolute_difference_as_percent_of_the_mean_size": 0.8, "mean_absolute_difference_in_changes_between_members_as_percent_of_their_mean_size": 16.7}, "LDA against r²SCAN+rVV10": {"on_each_member's_sign": {"agree": 3, "disagree": 0}, "on_each_pair's_order": {"agree": 2, "disagree": 0, "too_close_to_tell": 1}, "mean_difference": -1.5, "mean_absolute_difference_as_percent_of_the_mean_size": 2.2, "mean_absolute_difference_in_changes_between_members_as_percent_of_their_mean_size": 50.0}}}]}